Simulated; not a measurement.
{"formula": "Cu2ZnSiTe4", "space_group": "I-42m", "property": "electric field gradients and quadrupole couplings", "method": {"name": "r²SCAN+rVV10", "program": "dft", "known_error": "In our tests on 74 crystals, 83 quadrupole couplings of various elements lay typically 10% from the measured ones, and within 25% four times in five, though small ones can be far off."}, "notes": ["The gradients are for atoms at rest. Vzz is the tensor's principal value of largest size. A coupling is the size of eQVzz/h, for the isotope's tabulated quadrupole moment Q (Stone, IAEA, INDC(NDS)-0833, 2021).", "Spin–orbit coupling is left out, which can move the gradients at and beside Te. In our tests it moved some heavy elements' by next to nothing, and Bi's in Bi₂Se₃ by over half.", "The remaining notes are on the crystal's structure and ground state.", "r²SCAN+rVV10 puts Cu's and Ag's filled d levels too high, so such a compound's gap is typically 0.6 to 1.1 eV too narrow, and can close.", "With spin–orbit coupling a gap in r²SCAN+rVV10 is usually too narrow, so it needn't be nearer the real one than the gap without."], "structure": {"cell": {"a": 5.948, "c": 11.838}, "sites": [["Cu", "4d", 0, 0.5, 0.25], ["Zn", "2a", 0, 0, 0], ["Si", "2b", 0, 0, 0.5], ["Te", "8i", 0.2423, 0.2423, 0.3703]], "relaxed_in": "r²SCAN+rVV10", "starting_structure": "a calculated one from the Materials Project"}, "values": {"sites": {"Cu": {"Vzz_1e21_V_per_m2": -0.99, "asymmetry": 0.0, "Vzz_axis": "along c", "isotope": "63Cu", "quadrupole_coupling_size_MHz": 5.27, "highest_NQR_line_MHz": 2.63}, "Zn": {"Vzz_1e21_V_per_m2": 1.32, "asymmetry": 0.0, "isotope": "67Zn", "quadrupole_coupling_size_MHz": 3.9, "highest_NQR_line_MHz": 1.17}, "Si": {"Vzz_1e21_V_per_m2": 0.132, "asymmetry": 0.0}, "Te": {"Vzz_1e21_V_per_m2": 40.3, "asymmetry": 0.45}}}, "ground_state": {"method": "r²SCAN+rVV10", "program": "dft", "energy_above_hull_meV_per_atom": 9, "magnetic_order": "none"}, "notes_on_the_results": {"notes": ["By Löwdin's projections, Cu's d orbitals hold 9.84 electrons, and dxy + dx²−y² − (dxz + dyz)/2 − dz² is −0.02, with z along the axis of Vzz. These counts move charge from anions to cations, so they compare only between sites with like neighbours, and to about 0.03 electron. A positive imbalance makes Vzz more positive, but uneven p orbitals, which aren't counted, often outweigh it."]}, "run_times": {"this_property": ["r²SCAN+rVV10 single point with electric field gradients (8 atoms, 200 k-points): 15 s on 4 vCPUs (AMD EPYC).", "r²SCAN+rVV10 single point (8 atoms, 200 k-points): 15 s on 4 vCPUs (AMD EPYC).", "Together these used 2.0 vCPU-minutes."]}}